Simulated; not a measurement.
{"formula": "ScPd5Sb", "space_group": "P4/mmm", "property": "band gap", "method": {"name": "HSE06, without phonons or spin–orbit coupling, but for the values that name the coupling", "program": "dft", "known_error": "In our tests HSE06 closed several narrow gaps, of up to 0.3 eV, and an optical one of 0.75 eV. A zero can also be false where the real crystal has a lower symmetry."}, "structure": {"cell": {"a": 4.053, "c": 7.303}, "sites": [["Sc", "1a", 0, 0, 0], ["Pd", "1c", 0.5, 0.5, 0], ["Pd", "4i", 0, 0.5, 0.2654], ["Sb", "1d", 0.5, 0.5, 0.5]], "relaxed_in": "r²SCAN", "starting_structure": "a calculated one from the Open Quantum Materials Database"}, "values": {"band_gap_eV": 0.0, "band_gap_with_spin_orbit_eV": 0.0}, "ground_state": {"method": "r²SCAN", "program": "dft", "energy_above_hull_meV_per_atom": 0, "band_gap_eV": 0.0, "band_gap_with_spin_orbit_eV": 0.0, "magnetic_order": "none"}, "notes_on_the_results": {"notes": ["When HSE06 is made self-consistent with spin–orbit coupling, there is still no gap."]}, "run_times": {"this_property": ["HSE06 single point with band energies (7 atoms, 128 k-points, bands at 5 k-points): 11 s on 16 vCPUs (AMD EPYC).", "r²SCAN+SOC single point with band energies (7 atoms, 216 k-points, with a search for the band edges over many further k-points): 14 s on 16 vCPUs (Intel Xeon).", "HSE06+SOC single point with band energies (7 atoms, 128 k-points, bands at 2 k-points): 3.4 min on 16 vCPUs (Intel Xeon).", "Together these used 62 vCPU-minutes."]}}